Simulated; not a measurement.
{"series": "Ions by the loss of Cl from MCl3(PH3), in the gas", "what_changes": "the central atom, M", "about": "These values are gathered from the members' own records, and the series may have further members that aren't given here. A pair of members is compared in the methods that have both. The methods disagree on it if two put it in opposite orders, each by more than any stated margin, and it's otherwise too close to tell if one is within that margin. Signs are counted likewise. A percentage is null where the mean size is within the margin. Agreement between methods doesn't show that they're right.", "quantities": [{"quantity": "the threshold at 0 K of dissociative attachment, with the electron on what is lost, in eV"}, {"quantity": "the threshold at 0 K of dissociative ionisation, in eV", "methods_and_checks": ["A threshold is the least energy that an electron has to bring for the parts at rest, with no barrier or resonance calculated, and a negative one means that the step gives out energy. Single points in PySCF, in a triple-zeta basis with diffuse functions (quadruple zeta for CCSD(T)), on ωB97X-D3(BJ) structures, with a shared spin–orbit shift and, unless the value is vertical, zero-point energy. A member may never have been made. Each ion has the lowest form that any start reached. Other isomers weren't searched for, and may lie lower. The check that follows covers only the members that are marked as within it. On 16 measured thresholds of dissociative ionisation (of halomethanes, three hydrides and three carbonyls), ωB97M-V is off by a mean of 0.25 eV (2.1%), which passes the limit of 3% that was set beforehand, as do its trends."], "members": [{"member": "e⁻ + ScCl3(PH3) → ScCl2(PH3)⁺ + Cl + 2 e⁻", "ωB97M-V": 11.54, "PBE0-D3(BJ)": 11.46, "r²SCAN-D4": 11.5, "B2GP-PLYP-D3(BJ)": 11.57, "CCSD(T)": 11.62}, {"member": "e⁻ + YCl3(PH3) → YCl2(PH3)⁺ + Cl + 2 e⁻", "ωB97M-V": 11.31, "PBE0-D3(BJ)": 11.2, "r²SCAN-D4": 11.24, "B2GP-PLYP-D3(BJ)": 11.31, "CCSD(T)": 11.33}, {"member": "e⁻ + LaCl3(PH3) → LaCl2(PH3)⁺ + Cl + 2 e⁻", "ωB97M-V": 10.8, "PBE0-D3(BJ)": 10.71, "r²SCAN-D4": 10.73, "B2GP-PLYP-D3(BJ)": 10.8, "CCSD(T)": 10.76}, {"member": "e⁻ + BCl3(PH3) → BCl2(PH3)⁺ + Cl + 2 e⁻", "ωB97M-V": 10.58, "PBE0-D3(BJ)": 10.59, "r²SCAN-D4": 10.57, "B2GP-PLYP-D3(BJ)": 10.48, "CCSD(T)": 10.56}, {"member": "e⁻ + AlCl3(PH3) → AlCl2(PH3)⁺ + Cl + 2 e⁻", "ωB97M-V": 11.47, "PBE0-D3(BJ)": 11.42, "r²SCAN-D4": 11.48, "B2GP-PLYP-D3(BJ)": 11.39, "CCSD(T)": 11.46}, {"member": "e⁻ + GaCl3(PH3) → GaCl2(PH3)⁺ + Cl + 2 e⁻", "ωB97M-V": 11.06, "PBE0-D3(BJ)": 11.0, "r²SCAN-D4": 11.08, "B2GP-PLYP-D3(BJ)": 11.01, "CCSD(T)": 11.06}, {"member": "e⁻ + InCl3(PH3) → InCl2(PH3)⁺ + Cl + 2 e⁻", "ωB97M-V": 10.92, "PBE0-D3(BJ)": 10.84, "r²SCAN-D4": 10.93, "B2GP-PLYP-D3(BJ)": 10.86, "CCSD(T)": 10.92}, {"member": "e⁻ + SbCl3(PH3) → SbCl2(PH3)⁺ + Cl + 2 e⁻", "ωB97M-V": 10.21, "PBE0-D3(BJ)": 10.12, "r²SCAN-D4": 10.18, "B2GP-PLYP-D3(BJ)": 10.06, "CCSD(T)": 10.16}], "agreement": {"margin": 0.05, "all methods": {"on_each_member's_sign": {"agree": 8, "disagree": 0}, "on_each_pair's_order": {"agree": 27, "disagree": 0, "too_close_to_tell": 1}}, "PBE0-D3(BJ) against ωB97M-V": {"on_each_member's_sign": {"agree": 8, "disagree": 0}, "on_each_pair's_order": {"agree": 27, "disagree": 0, "too_close_to_tell": 1}, "mean_difference": -0.0688, "mean_absolute_difference_as_percent_of_the_mean_size": 0.6, "mean_absolute_difference_in_changes_between_members_as_percent_of_their_mean_size": 7.3}, "r²SCAN-D4 against ωB97M-V": {"on_each_member's_sign": {"agree": 8, "disagree": 0}, "on_each_pair's_order": {"agree": 27, "disagree": 0, "too_close_to_tell": 1}, "mean_difference": -0.0225, "mean_absolute_difference_as_percent_of_the_mean_size": 0.3, "mean_absolute_difference_in_changes_between_members_as_percent_of_their_mean_size": 7.8}, "B2GP-PLYP-D3(BJ) against ωB97M-V": {"on_each_member's_sign": {"agree": 8, "disagree": 0}, "on_each_pair's_order": {"agree": 28, "disagree": 0}, "mean_difference": -0.0513, "mean_absolute_difference_as_percent_of_the_mean_size": 0.5, "mean_absolute_difference_in_changes_between_members_as_percent_of_their_mean_size": 13.0}, "CCSD(T) against ωB97M-V": {"on_each_member's_sign": {"agree": 8, "disagree": 0}, "on_each_pair's_order": {"agree": 28, "disagree": 0}, "mean_difference": -0.0025, "mean_absolute_difference_as_percent_of_the_mean_size": 0.3, "mean_absolute_difference_in_changes_between_members_as_percent_of_their_mean_size": 8.3}}}, {"quantity": "the threshold at 0 K of dissociative attachment, with the electron on what remains, in eV"}]}